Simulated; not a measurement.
{"formula": "MnSi", "space_group": "P2_13", "property": "Bader charges", "method": {"name": "r²SCAN, with Bader's analysis of the density", "program": "our DFT code", "known_error": "In our tests on over 100 crystals, our DFT code's and VASP's mean charges of an element differed by 0.01 e in the median, and by about 0.3 e at most, in perchlorates, where our DFT code's match a calculation with all the electrons."}, "notes": ["A Bader charge is not an oxidation state: in a salt it's usually smaller, and in an alloy it also counts how the atoms share the space.", "Our own script averages the atoms' charges, and gives any maximum of the density on a bond between two like atoms of a non-metal or metalloid to those atoms.", "Electrons between the atoms, as in an electride, count as an atom's unless the density has a maximum there.", "The remaining notes are on the crystal's structure and ground state.", "r²SCAN can give a metal moments that are too large, or that the real one lacks, and can choose the wrong order."], "structure": {"cell": {"a": 4.556}, "sites": [["Mn", "4a", 0.1109, 0.1109, 0.1109], ["Si", "4a", 0.4047, 0.4047, 0.4047]], "relaxed_in": "r²SCAN", "starting_structure": "a measured one from the Crystallography Open Database"}, "values": {"mean_charges_e": {"Mn": 0.19, "Si": -0.19}, "mean_basin_volumes_Å3": {"Mn": 10.7, "Si": 12.9}}, "ground_state": {"method": "r²SCAN", "program": "our DFT code", "energy_above_hull_meV_per_atom": 0, "magnetic_order": "ferromagnetic"}, "run_times": {"this_property": ["Our DFT code, r²SCAN single point with Bader charges (8 atoms, 1,024 k-points, spin-polarised): 2.2 min on 4 vCPUs (Intel Xeon)."]}}